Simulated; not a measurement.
{"formula": "MgNiRh2C", "space_group": "P4/mmm", "property": "optical response and colour of a metal", "method": {"name": "r²SCAN", "program": "dft", "known_error": "In our tests on 21 metals, its reflectance near 633 nm missed the measured one by 4 percentage points in the median, but by 19 to 28 in copper, TiN and AuAl₂, and in an earlier test by 38 in VN."}, "notes": ["The spectrum is that of independent particles, without local fields or spin–orbit coupling. The free electrons' damping isn't calculated, but taken as 0.1 eV. The transitions between bands are smeared by 0.1 eV, and their lifetimes, which would smooth peaks and dips, are left out.", "A reflectance is a flat surface's at normal incidence, and the colour is that of its mirror reflection in daylight. They and ε are means over polarisations. The film is free-standing and has that mean ε, and the sunlight is AM1.5G. The sphere is far smaller than the wavelength, and a value for a range is a mean over photon energy.", "The lowest plasmon is taken as the first energy at which ε₁ rises through zero with an ε₂ under 2, or under 5 if that zero is sharp. The strongest peak of energy loss can lie far higher. Over 8 eV ε₁ often grazes zero, so the plasmon can be many eV wide, and another zero could have counted. Its energy hasn't been tested against measurement."], "structure": {"cell": {"a": 4.045, "c": 3.763}, "sites": [["Mg", "1a", 0, 0, 0], ["Ni", "1c", 0.5, 0.5, 0], ["Rh", "2e", 0, 0.5, 0.5], ["C", "1d", 0.5, 0.5, 0.5]], "relaxed_in": "r²SCAN", "starting_structure": "a calculated one from the Open Quantum Materials Database"}, "values": {"unscreened_plasma_energy_of_free_electrons_eV": 2.08, "least_unscreened_plasma_energy_over_polarisations_eV": 1.92, "polarisation_of_plasmon_and_onset": "along c", "lowest_plasmon_eV": 16.25, "interband_onset_eV": null, "reflectance_percent": {"450 nm": 51, "550 nm": 60, "633 nm": 63, "650 nm": 63}, "permittivity_at_633_nm": {"ε1": -6.1, "ε2": 26}, "interband_ε2": {"0.5 eV": 41, "0.75 eV": 49, "1 eV": 42, "1.25 eV": 44, "1.5 eV": 34, "2 eV": 25, "3 eV": 11, "5 eV": 6.1}, "plasmonic_quality_−ε1/ε2_at_633_nm": 0.24, "colour_CIELAB": {"L*": 81, "a*": 1, "b*": 8, "C*": 9}, "sunlight_absorbed_by_an_opaque_piece_percent": 41, "daylight_through_a_10_nm_film_percent": 24, "width_of_hyperbolic_range_eV": 0.0, "absorption_of_a_small_sphere_in_water_um2_per_um3": {"400 to 700 nm": 18, "700 to 1350 nm": 3.5}, "mean_interband_ε2_from_800_to_2500_nm": 43}, "ground_state": {"method": "r²SCAN", "program": "dft", "energy_above_hull_meV_per_atom": 0, "magnetic_order": "none"}, "notes_on_the_results": {"notes": ["The free electrons' plasma energy is 2.08 eV (1.9 across c and 2.4 along c). The plasmon is given for light polarised along c, where the crystal conducts best. That polarisation's ε₁ first rises through zero at 0.28 eV, but with an ε₂ of 32 that is too damped to count as a plasmon. The lowest zero that is sharp, or has little loss, is the plasmon at 16.25 eV. By axis, the lowest plasmons are: 5.23 eV (a zero at 0.21 eV is too damped) across c and none under 8 eV (a zero at 0.28 eV is too damped) along c.", "Up to 8 eV, the mean ε₂ of the transitions between bands has local peaks of 52 at 0.7 eV and 8.6 at 4.3 eV. For light polarised along c, the ε₂ of the transitions between bands is already over 1 at 0.3 eV, the lowest energy that is looked at, so no onset is given. A clear window, in which it stays under 1 just above the plasmon, is looked for only where the plasmon lies under 5 eV.", "At 633 nm, depending on the polarisation, it reflects 64% across c and 61% along c, a contrast of 3 points.", "The absorption of a small sphere of it in water has no strong, clear peak between 0.5 and 5 eV, but rises to 73 μm² per μm³ by 5 eV. The sphere's plasmon needs ε₁ near −3.5 and a small ε₂.", "From 4.36 eV to 5.22 eV, ε₁ is negative for one polarisation and positive for another, and that is the widest of several such stretches. But to count as hyperbolic it has to be larger in size than ε₂ in both, and no such range is 0.05 eV wide. Within that stretch it comes nearest at 4.90 eV, where ε is −1.9 + 6.6i across c and 1.9 + 6.6i along c."]}, "run_times": {"this_property": ["r²SCAN single point with independent-particle optics (5 atoms, 972 k-points, 36 empty bands): 7.3 min on 4 vCPUs (AMD EPYC)."]}}